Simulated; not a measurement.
{"material": "Fm-3m Co(111) on P6/mmm YCo₅(0001)", "family": "joints between two conductors", "design": {"substrate": "YCo5", "film": "Co Fm-3m", "fit": 1}, "method": "One abrupt interface between two stoichiometric slabs in vacuum, at 0 K, with the film strained to the substrate. Indices are on the axes of each space group's standard setting. Each crystal was relaxed beforehand in r²SCAN+rVV10 in VASP. The learned potential PET-MAD ranked its faces and endings, and with D3 chose the arrangement, and but for magnetic metals and some other magnets set the film's thinning and inner displacements and each slab's far face, which DFT holds as they are. r²SCAN+rVV10 in our DFT code (PAW, 480 eV, dipole correction) relaxed up to 6 Å on each side of the interface, and the same atoms of each slab alone, for up to three pairs of endings. The values are those of the pair with the highest work of separation less the cost of its two cuts, which is the potential's less what the bare slabs gain in DFT.", "check_against_measurements": {"summary": "The works were compared with published values for 30 pairs. The 6 pairs of solid elements, whose values rest on estimated surface energies, were 0.27 J/m² off (root mean square), but the 24 of a metal on a carbide, nitride or boride, mostly measured as liquid drops and then raised by 28% (the median by which the solid metals' calculated surface energies exceed their liquids' measured surface tensions), were 1.3 J/m² too high on average, and their differences hardly beat predicting none (1.15 against 1.26 J/m²). The work functions of 41 faces, nearly all of elements, were 0.31 eV off, and 0.11 eV too low on average. Works between other compounds, and the distance, are unchecked. About a fifth of the library was added after this comparison: most of its magnets, ordered alloys and semimetals, every crystal of over 24 atoms, and those with Pr, Nd or a noble gas.", "properties": {"work of separation": {"bar": "missed, with an error in a change of 1.18 J/m², against a bar of 0.45 and 1.44 for predicting no change", "least_change_taken_as_resolved": "1.45 J/m²"}, "contact potential": {"bar": "missed, with an error in a change of 0.41 eV, against a bar of 0.30 and 0.82 for predicting no change", "least_change_taken_as_resolved": "0.45 eV"}}}, "warnings": ["r²SCAN often makes a magnetic metal's moments too large, as it may YCo₅'s.", "Only one relative direction of the two magnets' spins was tried, with their net moments parallel.", "Nothing tests how far the two crystals would react in time, or whether this interface could be grown. Other faces, endings or oxygen contents can give very different values."], "substrate": {"formula": "YCo5", "space_group": "P6/mmm", "lattice_lengths_A": [4.921, 4.921, 3.888], "face": "(0001)", "cells_in_the_ending": 1, "outer_planes_before_relaxing": "Co₃, YCo₂ at 1.9 Å", "on_the_relaxed_bare_face": "each element's outermost atom lies at a depth of 0.0 Å for Co and 1.9 Å for Y", "bare_work_function_eV": 4.51}, "film": {"formula": "Co", "space_group": "Fm-3m", "lattice_lengths_A": [3.502, 3.502, 3.502], "face": "(111)", "cells_in_the_ending": 1, "outer_planes_before_relaxing": "Co, Co at 2.0 Å", "note": "The lattice lengths are the unstrained crystal's, and the bare levels the strained film's.", "bare_work_function_eV": 5.23}, "fit": "4 cells of Co(111) on 1 of YCo₅(0001), with [1-10] along [11-20], in 21.0 Å² and 42 atoms; the film is strained by −0.6% and −0.6% in the plane and +0.7% along its normal", "values": {"work_of_separation_J_per_m2": 4.94, "shortest_distance_across_A": 2.42, "contact_potential_eV": 0.72}, "standard_errors": {}, "definitions": {"work_of_separation_J_per_m2": "The energy to part the interface into two relaxed slabs, with the film still strained.", "shortest_distance_across_A": "The shortest distance between an atom of the substrate and one of the film.", "contact_potential_eV": "The film's work function less the substrate's, on the bare faces that join."}, "search": ["the learned potential PET-MAD, with D3's dispersion, relaxed 32 placings of 2 pairs of endings, and has a work of separation of 4.89 J/m² for this one", "YCo₅ ends, before relaxing and in one cell of its face, in Co₃, YCo₂ at 1.9 Å", "the potential has no spin, and was given Ni in place of Co", "in the search, magnetic YCo₅ kept its bulk's structure throughout", "in the search, ferromagnetic Co kept its bulk's structure throughout"], "other_endings": ["in the same DFT with YCo₅ ending in YCo₂, Co₃ at 1.9 Å, which ranks 0.60 J/m² behind: contact potential +1.33 eV and work of separation 4.33 J/m², with a bare work function of 3.90 eV for YCo₅ and Co–Co nearest across (its joined cell's furthest atom, of Co, moved 0.25 Å)"], "bonding": "shortest distance across 2.42 Å (Co–Co, the film's atom first); contacts within 1.17 times their covalent radii and 0.7 Å of both atoms' shortest: Co–Co 42.9 per nm² at 2.42–2.44 Å", "magnetism": ["bulk YCo₅ is ferromagnetic, with 0.5 µB on Y (opposed) and 1.7 to 1.8 µB on Co and 7.8 µB for each formula unit, which came lowest from 10 collinear starts in VASP's r²SCAN before it was relaxed, by 117 meV for each magnetic atom; longer and non-collinear orders weren't tried, and the real crystal's may differ", "in our DFT code's spheres, which differ from VASP's, its magnetic atoms nearest the interface have 1.9 µB on Co, against 1.9 to 2.0 µB on Co at the bare face; inside the slab they have 1.8 µB on Co", "with spins started as in the bulk, the joined cell has 68.1 µB, and its parts 68.4"], "moments_of_the_structures_atoms_bohr_magnetons": [-0.24, 1.92, 1.92, 1.86, 1.88, 1.87, -0.24, 1.83, 1.84, 1.85, 1.87, 1.86, -0.24, 1.85, 1.82, 1.86, 1.87, 1.86, 2.01, 1.94, 1.95, 1.94, 1.93, 1.88, 2.01, 1.94, 1.94, 1.93, 1.94, 1.95, 2.01, 1.94, 1.94, 1.94, 1.93, 1.94, 2.01, 1.93, 1.94, 1.94, 1.93, 1.94], "structure": {"cell_A": [[4.921, 0.0, 0.0], [-2.461, 4.262, 0.0], [0.0, 0.0, 35.84]], "symbols": "Y Co Co Co Co Co Y Co Co Co Co Co Y Co Co Co Co Co Co Co Co Co Co Co Co Co Co Co Co Co Co Co Co Co Co Co Co Co Co Co Co Co", "substrate_atoms": 18, "positions_from_the_learned_potential_A": [[0.0, 0.0, 7.01], [-0.0, 2.84, 7.01], [2.46, 1.42, 7.01], [3.69, 2.13, 8.95], [-0.0, 4.26, 8.95], [1.23, 2.13, 8.95], [0.0, 0.0, 10.9], [-0.0, 2.84, 10.9], [2.46, 1.42, 10.9], [3.69, 2.13, 12.84], [-0.0, 4.26, 12.84], [1.23, 2.13, 12.84], [0.0, 0.0, 14.78], [-0.0, 2.84, 14.78], [2.46, 1.42, 14.78], [3.69, 2.13, 16.73], [-0.0, 4.26, 16.73], [1.23, 2.13, 16.73], [2.46, 0.0, 28.83], [3.69, 0.72, 26.8], [2.46, 1.43, 24.76], [2.46, 0.0, 22.72], [3.69, 0.72, 20.69], [2.46, 1.43, 18.65], [4.92, 0.0, 28.83], [1.23, 0.72, 26.8], [-0.0, 1.43, 24.76], [4.92, 0.0, 22.72], [1.23, 0.72, 20.69], [-0.0, 1.43, 18.65], [1.23, 2.14, 28.83], [2.46, 2.85, 26.8], [1.23, 3.56, 24.76], [1.23, 2.14, 22.72], [2.46, 2.85, 20.69], [1.23, 3.56, 18.65], [3.69, 2.14, 28.83], [-0.0, 2.85, 26.8], [-1.23, 3.56, 24.76], [3.69, 2.14, 22.72], [-0.0, 2.85, 20.69], [-1.23, 3.56, 18.65]], "relaxed_positions_A": [[0.0, 0.0, 7.01], [0.0, 2.84, 7.01], [2.46, 1.42, 7.01], [3.69, 2.13, 8.95], [0.0, 4.26, 8.95], [1.23, 2.13, 8.95], [0.0, 0.0, 10.9], [0.0, 2.84, 10.9], [2.46, 1.42, 10.9], [3.69, 2.13, 12.83], [0.0, 4.26, 12.83], [1.23, 2.13, 12.83], [0.0, 0.0, 14.89], [0.01, 2.85, 14.78], [2.44, 1.41, 14.74], [3.69, 2.13, 16.7], [0.0, 4.27, 16.72], [1.24, 2.13, 16.72], [2.45, 0.0, 28.81], [3.68, 0.72, 26.78], [2.45, 1.43, 24.74], [2.46, 0.0, 22.71], [3.69, 0.71, 20.7], [2.46, 1.43, 18.68], [4.92, 0.0, 28.81], [1.22, 0.72, 26.78], [-0.01, 1.43, 24.74], [4.92, 0.0, 22.73], [1.23, 0.71, 20.7], [-0.01, 1.4, 18.66], [1.22, 2.14, 28.81], [2.45, 2.85, 26.78], [1.22, 3.56, 24.74], [1.23, 2.13, 22.71], [2.46, 2.84, 20.7], [1.24, 3.56, 18.67], [3.68, 2.14, 28.81], [-0.01, 2.85, 26.78], [-1.24, 3.56, 24.74], [3.69, 2.13, 22.71], [-0.0, 2.84, 20.67], [-1.25, 3.56, 18.66]], "largest_force_eV_per_A": 0.066}, "run_times": ["structure search with the learned potential PET-MAD and D3 (42 atoms): 85 s on 16 vCPUs (AMD EPYC).", "r²SCAN+rVV10 relaxation of a slab in our DFT code, 5 runs (18 to 42 atoms): 63 to 547 s each on 16 vCPUs (AMD EPYC, Intel Xeon).", "r²SCAN+rVV10 single point of a slab in our DFT code, 5 runs (18 to 42 atoms): 70 to 1,262 s each on 16 vCPUs (AMD EPYC, Intel Xeon)."]}